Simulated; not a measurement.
{"formula": "Sr2Cu4Ge3Sb", "space_group": "P-4m2", "property": "orbital make-up of the electronic states", "method": {"name": "r²SCAN, with Löwdin's projections of the states", "program": "our DFT code", "known_error": "In our tests on 61 crystals, our DFT code and VASP agreed within 0.05 eV on a centre and 1 point on a share nine times in ten, but another choice of orbitals often changes a share by 10 to 60% of itself, and typically moves a centre by 0.1 eV, or by 0.3 for an early metal's d and 0.7 for a metal's p."}, "notes": ["Our DFT code projects the states on free atoms' orbitals, made orthogonal by Löwdin's method, and our own script averages over energy, so counts and shares are approximate.", "A shell's centre is the mean energy of the middle 80% of its filled states, over all its element's atoms, and its marks are the means around their 10% and 90% points. Its count includes its share of the bonds, so a formally empty shell has one too.", "Energies are from the Fermi level, and states are counted down to −12 eV, or −17 for Ge 4s, Ge 4p, Sb 5s and Sb 5p. A shell may have gaps between its marks, so its centre is a mean and needn't be a level. Weight in a distant band can pull a mark far out, and the centre too.", "Densities of states are of both spins, and are converged to about 5%, except beside narrow peaks and in dips. Those at the Fermi level are averaged over about 0.1 eV, so beside a steep edge they take in its tail.", "The rest of the states lies in shells that aren't named, such as most elements' outer s, or in no orbital, as between the atoms. Most metals' empty p shells aren't projected on, so their neighbours' counts and shares take in part of that weight.", "The empty d shell of Sr is projected on for the shares, and not for the counts.", "The d shell of Sr is wide enough to take in part of the neighbours' states, so its weight at the Fermi level can be too high.", "These states are calculated without spin–orbit coupling, which would split Sb 5p."], "values": {"filled_shells": {"Cu 3d": {"electrons_per_atom": 9.7, "centre_eV": -3.27, "lower_mark_eV": -4.1, "upper_mark_eV": -2.3}, "Ge 4s": {"electrons_per_atom": 1.7, "centre_eV": -8.4, "lower_mark_eV": -10.1, "upper_mark_eV": -2.7}, "Ge 4p": {"electrons_per_atom": 3.5, "centre_eV": -2.73, "lower_mark_eV": -5.3, "upper_mark_eV": -0.5}, "Sb 5s": {"electrons_per_atom": 1.7, "centre_eV": -9.78, "lower_mark_eV": -11.8, "upper_mark_eV": -3.5}, "Sb 5p": {"electrons_per_atom": 3.8, "centre_eV": -3.6, "lower_mark_eV": -7.2, "upper_mark_eV": -0.9}}, "states_at_the_fermi_level_per_eV_per_atom": 0.39, "mean_states_per_eV_per_atom_in_ranges_from_the_fermi_level": {"−1.5 to 0 eV": 0.46, "−0.3 to 0 eV": 0.39, "0 to 0.3 eV": 0.4, "0 to 1.5 eV": 0.27}, "shares_at_the_fermi_level_percent": {"Ge 4p": 45, "Sr 4d": 18, "Cu 3d": 16, "Sb 5p": 7, "Ge 4s": 3, "Sb 5s": 2, "the rest": 8}, "states_at_the_fermi_level_per_eV_per_atom_of_its_element": {"Sr 4d": 0.35, "Cu 3d": 0.15, "Ge 4s": 0.042, "Ge 4p": 0.58, "Sb 5s": 0.06, "Sb 5p": 0.29}}, "structure": {"cell": {"a": 4.342, "c": 10.299}, "sites": [["Sr", "2g", 0, 0.5, 0.2366], ["Cu", "1a", 0, 0, 0], ["Cu", "1b", 0.5, 0.5, 0], ["Cu", "2g", 0, 0.5, 0.6415], ["Ge", "1c", 0.5, 0.5, 0.5], ["Ge", "2g", 0, 0.5, 0.8795], ["Sb", "1d", 0, 0, 0.5]], "relaxed_in": "r²SCAN", "starting_structure": "a calculated one from the Alexandria database"}, "ground_state": {"method": "r²SCAN", "program": "our DFT code", "energy_above_hull_meV_per_atom": 91, "magnetic_order": "none"}, "notes_on_the_results": {"notes": ["Within 1.5 eV of the Fermi level the density of states, per eV and atom and averaged over about 0.1 eV, is highest (0.50) at −0.65 eV. Within 1.5 eV of the Fermi level it is lowest (0.13) at the upper end of that range."]}, "run_times": {"this_property": ["Our DFT code, r²SCAN single point with density of states, 2 runs (10 atoms, 256 k-points, 1,575-point k-mesh for the density of states): 28 to 31 s each on 16 vCPUs (AMD EPYC).", "Of these, the runs added for the analysis of the shells (methods run: r²SCAN) used 8.3 vCPU-minutes.", "Of these, the runs added for the analysis of the Fermi level (methods run: r²SCAN) used 7.5 vCPU-minutes.", "A calculation may also rest on runs that weren't added for it."]}}